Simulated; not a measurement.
{"formula": "PbMn3I8", "space_group": "R-3m", "property": "magnetic ordering temperature, exchange couplings and magnons", "method": {"name": "r²SCAN+U+rVV10 (U = 1.7 eV on Mn) fit to collinear orders' energies, with a classical Monte Carlo", "program": "The DFT code and UppASD 6.0.2", "known_error": "On oxides and fluorides with a U it was mostly too low, and came within a quarter of the measured ordering temperature for 7 of 9 in our first test but only 1 of 11 in a second, where it gave 0.1 to 2 times the measured one, and it was far too high for a ferromagnetic iodide."}, "notes": ["The couplings are from the energies of collinear orders, with the relaxed crystal held. 15 runs were made, in cells of up to 24 atoms. The k-meshes have 12 to 27 points.", "The magnons are from linear spin-wave theory without anisotropy.", "The Curie–Weiss temperature is much rougher than an ordering temperature, and can have the wrong sign where couplings compete.", "A coupling's neighbours are the number of such pairs that an atom of its first site has, on average.", "With the same couplings, quantum spins S would have mean-field and Curie–Weiss temperatures (S + 1)/S times as large as these classical ones.", "With a U the couplings and magnons may still be too strong. Classical spins order too low, which can hide that in the temperature.", "The values leave out spin–orbit coupling.", "The remaining notes are on the crystal's structure and ground state.", "In our tests on five chlorides and bromides, the gap in r²SCAN with a U was up to 1.5 eV too narrow.", "With spin–orbit coupling a gap in r²SCAN+U+rVV10 is usually too narrow, so it needn't be nearer the real one than the gap without.", "r²SCAN+U+rVV10 can choose the wrong magnetic order, or give one to a crystal that really has none."], "caution": "Some of these results are doubtful; see the notes after them.", "structure": {"cell": {"a": 8.545, "c": 20.715}, "sites": [["Pb", "3a", 0, 0, 0], ["Mn", "9e", 0.5, 0, 0], ["I", "6c", 0, 0, 0.2538], ["I", "18h", 0.1549, 0.8451, 0.5835]], "relaxed_in": "r²SCAN+U+rVV10 (U = 1.7 eV on Mn)", "starting_structure": "a calculated one from the Alexandria database"}, "values": {"neel_temperature_K": null, "mean_field_temperature_K": 12, "curie_weiss_temperature_K": 2.7, "model_keeps_the_order": true, "magnon_bandwidth_meV": 2.2, "fastest_magnon_speed_km_per_s": 0.48, "slowest_magnon_speed_km_per_s": 0.05, "mean_spins_with_what_they_induce_μB": {"Mn": 5.0}, "chief_couplings": [{"pair": "Mn–Mn", "distance_Å": 4.27, "neighbours": 4, "spins": "parallel", "J_meV": 0.72}, {"pair": "Mn–Mn", "distance_Å": 7.33, "neighbours": 4, "spins": "opposed", "J_meV": -0.07}, {"pair": "Mn–Mn", "distance_Å": 8.49, "neighbours": 2, "spins": "opposed", "J_meV": -0.21}, {"pair": "Mn–Mn", "distance_Å": 8.49, "neighbours": 4, "spins": "opposed", "J_meV": -0.12}, {"pair": "Mn–Mn", "distance_Å": 8.55, "neighbours": 4, "spins": "parallel", "J_meV": -0.26}]}, "ground_state": {"method": "r²SCAN+U+rVV10", "program": "dft", "energy_above_hull_meV_per_atom": 23, "magnetic_order": "antiferromagnetic"}, "notes_on_the_results": {"notes": ["They are fitted to E = −Σ J e·e over pairs of unit vectors, so a positive J favours parallel spins. There are 7 couplings, out to 8.5 Å, which take in those of longer bonds. Of the couplings, 2 are too small to tell from none, and taken as none. The fit misses the energies by 0.09 meV per spin, where those energies span 2.8 meV per spin. So large a misfit could hide weak couplings that matter, so the results are rough.", "All of one atom's couplings add up to: Mn +3.02 meV. In such a sum each counts as positive where it favours this order. In the model, parallel spins lie 1.2 meV per spin above this order, with the structure held.", "In the model this order is stable against every small turn, so no spiral, canting or other order lies lower.", "In a classical Monte Carlo (UppASD) it orders at 6.5 K, against 12 K in mean field. In two directions or three the order has next to no stiffness against a slow twist, since its couplings are weak there, or cancel. The Monte Carlo's figure then rests on what little holds the order together, and on the shape of the sample that was simulated, so it isn't given as a value. Whether and where the real crystal orders would also depend on quantum fluctuations and on the anisotropy, which is left out.", "The remaining notes are on the crystal's structure and ground state.", "The crystal's relaxation began in space group C2/m with 12 atoms in the primitive cell, and ended within 0.03 Å of the higher symmetry of space group R-3m.", "The ground state's band edges weren't searched for again with spin–orbit coupling, so its gap with that may be too wide."]}, "run_times": {"this_property": ["r²SCAN+U+rVV10 single point, 13 runs (24 atoms, spin-polarised): from 7 s (16 k-points) to 38 s (15 k-points) on 16 vCPUs, summing to 4.9 min.", "r²SCAN+U+rVV10 single point, 2 runs (12 atoms, 3×3×3 k-mesh, spin-polarised): 18 to 25 s each on 4 vCPUs (Intel Xeon).", "UppASD, classical Heisenberg Monte Carlo temperature scan with the model's ground state and spin waves (6 spins and 54 couplings per cell, supercells of some thousands of spins): 21 s on 16 vCPUs (AMD EPYC).", "Together these used 87 vCPU-minutes."]}}